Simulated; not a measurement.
{"formula": "BaO", "space_group": "P6_3/mmc", "property": "Raman spectrum", "method": {"name": "harmonic modes at Γ, from force constants, Born charges and Raman tensors by perturbation theory in r²SCAN, with Placzek's formula for a powder's areas at 532 nm and 300 K, off resonance", "program": "The DFT code, with our own scripts for the modes, their symmetries and their areas", "known_error": "In our tests on 40 insulators, half of 110 measured Raman lines were met within 1.4%, and nine in ten within 7%; the line of largest area was the one that is measured strongest in 8 of 10 crystals (whose spectra we took from memory), and no efficiency was set against a measured one."}, "notes": ["The remaining notes are on the crystal's structure and ground state.", "A real form can lie above another if it is made at high pressure or temperature. DFT can also misrank two forms, as r²SCAN puts rutile above anatase, and hcp Co above bcc.", "The gap in r²SCAN is typically 20 to 30% too narrow, by our tests."], "caution": "Some of these results are doubtful; see the notes after them.", "values": {"lines_allowed_by_symmetry": 1, "strongest_line_cm-1": 79, "strongest_line_percent_of_area": 100, "strongest_line_efficiency_1e-9_per_cm_per_sr": 220, "total_efficiency_1e-9_per_cm_per_sr": 220, "lines": [{"frequency_cm-1": 79, "symmetry": "E2g", "area_percent_of_strongest": 100, "kinetic_energy_and_motion": "Ba 100%"}], "optical_modes_by_where_symmetry_allows_them": {"Raman": "E2g", "infrared": "A2u + E1u", "neither Raman nor infrared": "B1g + B2u + E2u"}, "mean_electronic_permittivity": 4.18}, "measured": ["Measured on BaO (rocksalt, Fm-3m): electronic permittivity 3.83.", "Measured on BaO (Fm-3m): electronic permittivity 4 (298 K).", "Measured on BaO (Fm-3m): electronic permittivity 3.9 (from n squared)."], "structure": {"cell": {"a": 3.787, "c": 6.616}, "sites": [["Ba", "2c", "1/3", "2/3", 0.25], ["O", "2a", 0, 0, 0]], "relaxed_in": "r²SCAN", "starting_structure": "a calculated one from the Materials Project"}, "ground_state": {"method": "r²SCAN", "program": "dft", "energy_above_hull_meV_per_atom": 15, "magnetic_order": "none"}, "notes_on_the_results": {"notes": ["With a least direct gap of only 2.92 eV in r²SCAN, the Raman strengths are rough, and in our test a gap of 1.2 eV gave ZnO the wrong strongest line. They grow fast as a gap narrows, so any error in the gap shows in them, and a laser of 2.33 eV that is near the real gap, or above it, gives other strengths, by resonance.", "A separate calculation of its harmonic spectrum, by frozen waves, found no imaginary mode at its own wavevectors.", "The remaining notes are on the crystal's structure and ground state.", "The crystal lies 15 meV per atom above another structure of this formula, a measured one (COD 9008599) in space group Fm-3m."]}, "run_times": {"this_property": ["r²SCAN DFPT Γ-point phonons, permittivity and Born charges with their ground state (4 atoms, 196 k-points, further k-points of its own for the field's response): 15 s on 4 vCPUs (Intel Xeon 6975P-C).", "r²SCAN DFPT Raman tensors and χ⁽²⁾ with their ground state (4 atoms, 144 k-points, 196-point k-mesh for the density and further k-points of its own for the field's response): 12 s on 16 vCPUs (AMD EPYC).", "Together these used 4.2 vCPU-minutes."]}}